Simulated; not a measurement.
{"formula": "ZrTi2ZnC", "space_group": "P4/mmm", "property": "optical response and colour of a metal", "method": {"name": "r²SCAN", "program": "dft", "known_error": "In our tests on 21 metals, its reflectance near 633 nm missed the measured one by 4 percentage points in the median, but by 19 to 28 in copper, TiN and AuAl₂, and in an earlier test by 38 in VN."}, "notes": ["The spectrum is that of independent particles, without local fields or spin–orbit coupling. The free electrons' damping isn't calculated, but taken as 0.1 eV. The transitions between bands are smeared by 0.1 eV, and their lifetimes, which would smooth peaks and dips, are left out.", "A reflectance is a flat surface's at normal incidence, and the colour is that of its mirror reflection in daylight. They and ε are means over polarisations. The film is free-standing and has that mean ε, and the sunlight is AM1.5G. The sphere is far smaller than the wavelength, and a value for a range is a mean over photon energy.", "These are the figures of the magnetic order that is given, and can change much with that order. The plasma energy and colour can be far off if the moments are false.", "The lowest plasmon is taken as the first energy at which ε₁ rises through zero with an ε₂ under 2, or under 5 if that zero is sharp. The strongest peak of energy loss can lie far higher. Over 8 eV ε₁ often grazes zero, so the plasmon can be many eV wide, and another zero could have counted. Its energy hasn't been tested against measurement."], "caution": "The crystal's structure or ground state is in some doubt; see the notes after the results.", "structure": {"cell": {"a": 4.182, "c": 4.476}, "sites": [["Zr", "1a", 0, 0, 0], ["Ti", "2e", 0, 0.5, 0.5], ["Zn", "1c", 0.5, 0.5, 0], ["C", "1b", 0, 0, 0.5]], "relaxed_in": "r²SCAN", "starting_structure": "a calculated one from the Alexandria database"}, "values": {"unscreened_plasma_energy_of_free_electrons_eV": 2.25, "polarisation_of_plasmon_and_onset": "along c", "lowest_plasmon_eV": 9.41, "interband_onset_eV": null, "reflectance_percent": {"450 nm": 50, "550 nm": 53, "633 nm": 49, "650 nm": 49}, "permittivity_at_633_nm": {"ε1": 9.3, "ε2": 20}, "interband_ε2": {"0.5 eV": 24, "0.75 eV": 14, "1 eV": 17, "1.25 eV": 22, "1.5 eV": 20, "2 eV": 20, "3 eV": 14, "5 eV": 11}, "colour_CIELAB": {"L*": 77, "a*": -3, "b*": 1, "C*": 4}, "sunlight_absorbed_by_an_opaque_piece_percent": 50, "daylight_through_a_10_nm_film_percent": 20, "width_of_hyperbolic_range_eV": null, "absorption_of_a_small_sphere_in_water_um2_per_um3": {"400 to 700 nm": 13, "700 to 1350 nm": 4.1}, "mean_interband_ε2_from_800_to_2500_nm": 19}, "ground_state": {"method": "r²SCAN", "program": "dft", "energy_above_hull_meV_per_atom": 55, "magnetic_order": "antiferromagnetic", "kind_of_order_is_decided_in_this_method": false}, "notes_on_the_results": {"notes": ["The free electrons' plasma energy is 2.25 eV (2.1 across c and 2.5 along c). The plasmon is given for light polarised along c, where the crystal conducts best. That polarisation's ε₁ first rises through zero at 0.65 eV, but with an ε₂ of 13 that is too damped to count as a plasmon. The lowest zero that is sharp, or has little loss, is the plasmon at 9.41 eV.", "Up to 8 eV, the mean ε₂ of the transitions between bands has local peaks of 23 at 2.3 eV and 12 at 5.2 eV. For light polarised along c, the ε₂ of the transitions between bands is already over 1 at 0.3 eV, the lowest energy that is looked at, so no onset is given. A clear window, in which it stays under 1 just above the plasmon, is looked for only where the plasmon lies under 5 eV.", "At 633 nm, depending on the polarisation, it reflects 48% across c and 52% along c, a contrast of 5 points by the unrounded values.", "Between 0.5 and 5 eV, a small sphere of it in water absorbs with its most prominent peak at 3.80 eV, where its cross-section for each volume is 45 μm² per μm³ and ε is −1.1 + 7.0i for the polarisation that absorbs most. The sphere's plasmon needs ε₁ near −3.5 and a small ε₂.", "From 3.87 eV to 4.56 eV, ε₁ is negative for one polarisation and positive for another, and that is the widest of several such stretches. But to count as hyperbolic it has to be larger in size than ε₂ in both, and no such range is 0.05 eV wide. Within that stretch it comes nearest at 4.32 eV, where ε is 3.7 + 7.4i across c and −2.5 + 7.0i along c.", "The order of its spins splits polarisations that the structure makes alike, so its contrast between polarisations and any hyperbolic range may owe something to that order, and aren't given as values.", "The remaining notes are on the crystal's structure and ground state.", "The magnetic order is undecided, since the lowest states are too close to rank with confidence. Only some starts reach its moments, and DFT often gives such a metal moments that the real one lacks, so this one's may not be real."]}, "run_times": {"this_property": ["r²SCAN single point with independent-particle optics (10 atoms, 576 k-points, 288-point k-mesh for the optics, 132 bands, k·p interpolation between the k-points, spin-polarised): 63 s on 16 vCPUs (AMD EPYC)."]}}